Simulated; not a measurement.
{"formula": "ZrTi5Ru4", "space_group": "P4/mmm", "property": "relaxed structure and formation energy", "method": {"name": "r²SCAN", "program": "dft", "known_error": "On alloys and other crystals with few anions or none in our tests, it missed measured formation enthalpies by 0.05 eV per atom and volumes by 1.5% on average. Its competing phases and elements may have used any of our builds. Put on one zero, their energies agreed within 0.13 meV per atom in nine of ten, but about one magnetic run in fifty ended in another state."}, "notes": ["A learned potential took the relaxation's first steps, and DFT finished it. No distortion of lower symmetry was looked for, except any that an order of spins or orbitals brings, so the crystal may be unstable against one.", "The hull is built from a list of measured and predicted phases of these elements, in the same method. Most of those were relaxed by a learned potential and then loosely by DFT, which in a few left the potential's cell as it was.", "In our tests the cohesive energies of 22 transition metals missed by 0.4 eV per atom on average, and a compound carries its elements' errors in proportion.", "The states at the Fermi level are averaged over about 0.1 eV.", "A label such as Ti1 counts that element's sites, in the structure's order.", "The formation energy is relative to ω-Zr (lower in r²SCAN than its usual form), ω-Ti (lower in r²SCAN than its usual form) and hcp Ru.", "Our list of phases has no other structure of this formula, so none was compared."], "structure": {"cell": {"a": 3.078, "c": 16.305}, "sites": [["Zr", "1a", 0, 0, 0], ["Ti", "1d", 0.5, 0.5, 0.5], ["Ti", "2h", 0.5, 0.5, 0.1261], ["Ti", "2h", 0.5, 0.5, 0.3123], ["Ru", "2g", 0, 0, 0.2178], ["Ru", "2g", 0, 0, 0.4061]], "relaxed_in": "r²SCAN", "before_relaxation": {"source": "a calculated one from the Alexandria database", "space_group": "P4/mmm", "cell": {"a": 3.09, "c": 16.372}, "sites": [["Zr", "1a", 0, 0, 0], ["Ti", "1d", 0.5, 0.5, 0.5], ["Ti", "2h", 0.5, 0.5, 0.1249], ["Ti", "2h", 0.5, 0.5, 0.3117], ["Ru", "2g", 0, 0, 0.217], ["Ru", "2g", 0, 0, 0.4059]]}}, "values": {"formation_energy_eV_per_atom": -0.654, "energy_above_hull_meV_per_atom": 26, "cohesive_energy_eV_per_atom": 6.08, "band_gap_eV": 0.0, "states_at_fermi_level_per_eV_per_atom": 0.41, "unenhanced_sommerfeld_coefficient_mJ_per_K2_per_mol_of_atoms": 0.98, "density_g_per_cm3": 7.9, "volume_Å3_per_atom": 15.45, "magnetic_order": "none", "dimensions_of_bonding": 3, "is_polar": false, "nearest_neighbours_Å": {"Ti–Ru": 2.64, "Zr–Ti": 2.99}, "neighbours": {"Zr": "8 Ti at 2.99 Å and 4 Zr at 3.08 Å [cuboctahedron]", "Ti1": "8 Ru at 2.66 Å and 6 Ti (2 at 3.06 and 4 at 3.08 Å)", "Ti2": "4 Ru at 2.64 Å, 4 Zr at 2.99 Å and 5 Ti (1 at 3.04 and 4 at 3.08 Å)", "Ti3": "8 Ru (4 at 2.66 and 4 at 2.67 Å) and 6 Ti (1 at 3.04, 1 at 3.06 and 4 at 3.08 Å)", "Ru1": "8 Ti (4 at 2.64 and 4 at 2.67 Å) and 5 Ru (1 at 3.07 and 4 at 3.08 Å)", "Ru2": "8 Ti at 2.66 Å and 6 Ru (1 at 3.06, 1 at 3.07 and 4 at 3.08 Å)"}, "shortest_distances_of_other_pairs_Å": {"Zr–Ru": 3.55}, "lowest_mixture_of_other_formulas": [{"formula": "Ti3Ru2", "space_group": "I4/mmm", "share_of_atoms": 0.5, "formation_energy_eV_per_atom": -0.688, "structure_is_from": "our own calculations"}, {"formula": "TiRu", "space_group": "Pm-3m", "share_of_atoms": 0.4, "formation_energy_eV_per_atom": -0.839, "structure_is_from": "the Materials Project"}, {"formula": "Zr", "share_of_atoms": 0.1}], "energy_above_that_mixture_meV_per_atom": 26}, "notes_on_the_results": {"notes": ["No lower state came from starting with parallel or opposed spins."]}, "run_times": {"relaxation_and_ground_state": ["The learned potential PET-MAD, first guess at the structure, which DFT may not use (10 atoms): 15 s on 4 vCPUs (AMD EPYC).", "r²SCAN single point, 7 runs (10 atoms): from 11 s (64 k-points, spin-polarised) to 28 s (256 k-points, spin-polarised, light settings) on 4 vCPUs (AMD EPYC), summing to 2.2 min.", "r²SCAN single point, 4 runs (20 atoms, 128 k-points, spin-polarised, light settings): 13 to 20 s each on 16 vCPUs (AMD EPYC), summing to 59 s.", "r²SCAN relaxation (10 atoms, 288 k-points, 5 steps): 11 s on 16 vCPUs (AMD EPYC).", "r²SCAN single point with band energies (10 atoms, 324 k-points, bands at 162 k-points): 12 s on 16 vCPUs (AMD EPYC).", "Together these used 32 vCPU-minutes."]}}